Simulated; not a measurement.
{"series": "Al0.75Sc0.25N with n Y on cation sites, in a cell of 48 formula units, as a film at -2% strain", "what_changes": "the number n", "about": "These values are gathered from the members' own records, and the series may have further members that aren't given here. A pair of members is compared in the methods that have both. The methods disagree on it if two put it in opposite orders, each by more than any stated margin, and it's otherwise too close to tell if one is within that margin. Signs are counted likewise. A percentage is null where the mean size is within the margin. Agreement between methods doesn't show that they're right.", "quantities": [{"quantity": "the wurtzite phase's gap, in eV", "methods_and_checks": ["DFT, from structures that the learned potential PET-MAD proposed. Each semilocal functional has its own relaxations, and any other method is a single point on those of r²SCAN+rVV10. A film is a bulk cell, strained from its own composition's stress-free wurtzite phase. The gap counts a defect's level. The nearest checks against measurements follow. The HSE06 gap, against AlScN, AlBN, AlYN and ZnMgO films: 12% off on 13 values (mark 10%); the changes are 39% off; 7 of 8 go the right way. This missed our marks."], "members": [{"member": "n = 0 (Al36Sc12N48)", "r²SCAN+rVV10": 4.08, "r²SCAN": 4.11, "PBEsol": 3.65, "LDA": 3.63, "HSE06": 4.99}, {"member": "n = 4 (Al32Sc12Y4N48)", "r²SCAN+rVV10": 3.72, "r²SCAN": 3.75, "PBEsol": 3.29, "LDA": 3.25, "HSE06": 4.63}, {"member": "n = 8 (Al28Sc12Y8N48)", "r²SCAN+rVV10": 3.43, "r²SCAN": 3.46, "PBEsol": 2.98, "LDA": 2.97, "HSE06": 4.26}], "agreement": {"margin": 0.03, "all methods": {"on_each_member's_sign": {"agree": 3, "disagree": 0}, "on_each_pair's_order": {"agree": 3, "disagree": 0}}, "r²SCAN against r²SCAN+rVV10": {"on_each_member's_sign": {"agree": 3, "disagree": 0}, "on_each_pair's_order": {"agree": 3, "disagree": 0}, "mean_difference": 0.03, "mean_absolute_difference_as_percent_of_the_mean_size": 0.8, "mean_absolute_difference_in_changes_between_members_as_percent_of_their_mean_size": 0.0}, "PBEsol against r²SCAN+rVV10": {"on_each_member's_sign": {"agree": 3, "disagree": 0}, "on_each_pair's_order": {"agree": 3, "disagree": 0}, "mean_difference": -0.437, "mean_absolute_difference_as_percent_of_the_mean_size": 11.7, "mean_absolute_difference_in_changes_between_members_as_percent_of_their_mean_size": 3.1}, "LDA against r²SCAN+rVV10": {"on_each_member's_sign": {"agree": 3, "disagree": 0}, "on_each_pair's_order": {"agree": 3, "disagree": 0}, "mean_difference": -0.46, "mean_absolute_difference_as_percent_of_the_mean_size": 12.3, "mean_absolute_difference_in_changes_between_members_as_percent_of_their_mean_size": 3.1}, "HSE06 against r²SCAN+rVV10": {"on_each_member's_sign": {"agree": 3, "disagree": 0}, "on_each_pair's_order": {"agree": 3, "disagree": 0}, "mean_difference": 0.883, "mean_absolute_difference_as_percent_of_the_mean_size": 23.6, "mean_absolute_difference_in_changes_between_members_as_percent_of_their_mean_size": 12.3}}}, {"quantity": "the barrier to uniform reversal by the layered hexagonal structure, in meV per formula unit", "methods_and_checks": ["DFT, from structures that the learned potential PET-MAD proposed. Each semilocal functional has its own relaxations, and any other method is a single point on those of r²SCAN+rVV10. A film is a bulk cell, strained from its own composition's stress-free wurtzite phase. A barrier is its top over the starting state, so it leaves out the larger climb from any lower structure on the way. Barriers have no measured values. The nearest checks against measurements follow, for r²SCAN+rVV10. The steepest slope of a uniform reversal's energy against its polarisation, in stress-free cells, against alloy films' coercive fields: 4.0 times as large on 9 values (mark 50%). This missed our marks. In clamped AlScN it's 6 times. Films switch by nuclei and moving walls. That slope's relative changes, against those of coercive fields: the changes are 39% off; 12 of 14 go the right way. This met our marks."], "members": [{"member": "n = 0 (Al36Sc12N48)", "r²SCAN+rVV10": 438.7, "r²SCAN": 445.5, "PBEsol": 392.8, "LDA": 394.9, "HSE06": 434.1}, {"member": "n = 4 (Al32Sc12Y4N48)", "r²SCAN+rVV10": 419.7, "r²SCAN": 425.6, "PBEsol": 371.2, "LDA": 374.8, "HSE06": 412.7}, {"member": "n = 8 (Al28Sc12Y8N48)", "r²SCAN+rVV10": 356.4, "r²SCAN": 367.5, "PBEsol": 303.8, "LDA": 298.8, "HSE06": 355.3}], "agreement": {"margin": 2.0, "all methods": {"on_each_member's_sign": {"agree": 3, "disagree": 0}, "on_each_pair's_order": {"agree": 3, "disagree": 0}}, "r²SCAN against r²SCAN+rVV10": {"on_each_member's_sign": {"agree": 3, "disagree": 0}, "on_each_pair's_order": {"agree": 3, "disagree": 0}, "mean_difference": 7.93, "mean_absolute_difference_as_percent_of_the_mean_size": 2.0, "mean_absolute_difference_in_changes_between_members_as_percent_of_their_mean_size": 6.3}, "PBEsol against r²SCAN+rVV10": {"on_each_member's_sign": {"agree": 3, "disagree": 0}, "on_each_pair's_order": {"agree": 3, "disagree": 0}, "mean_difference": -49.0, "mean_absolute_difference_as_percent_of_the_mean_size": 12.1, "mean_absolute_difference_in_changes_between_members_as_percent_of_their_mean_size": 8.1}, "LDA against r²SCAN+rVV10": {"on_each_member's_sign": {"agree": 3, "disagree": 0}, "on_each_pair's_order": {"agree": 3, "disagree": 0}, "mean_difference": -48.8, "mean_absolute_difference_as_percent_of_the_mean_size": 12.0, "mean_absolute_difference_in_changes_between_members_as_percent_of_their_mean_size": 16.8}, "HSE06 against r²SCAN+rVV10": {"on_each_member's_sign": {"agree": 3, "disagree": 0}, "on_each_pair's_order": {"agree": 3, "disagree": 0}, "mean_difference": -4.23, "mean_absolute_difference_as_percent_of_the_mean_size": 1.0, "mean_absolute_difference_in_changes_between_members_as_percent_of_their_mean_size": 7.2}}}, {"quantity": "the barrier on the lowest free path found, in meV per formula unit", "methods_and_checks": ["DFT, from structures that the learned potential PET-MAD proposed. Each semilocal functional has its own relaxations, and any other method is a single point on those of r²SCAN+rVV10. A film is a bulk cell, strained from its own composition's stress-free wurtzite phase. A barrier is its top over the starting state, so it leaves out the larger climb from any lower structure on the way. On a free path the rows of atoms needn't reverse in step, so its barrier depends on the cell's size. The main method is r²SCAN+rVV10. The other methods have only the saddle that is highest in the main one. Barriers have no measured values. The nearest checks against measurements follow, for r²SCAN+rVV10. The steepest slope of a uniform reversal's energy against its polarisation, in stress-free cells, against alloy films' coercive fields: 4.0 times as large on 9 values (mark 50%). This missed our marks. In clamped AlScN it's 6 times. Films switch by nuclei and moving walls. That slope's relative changes, against those of coercive fields: the changes are 39% off; 12 of 14 go the right way. This met our marks."], "members": [{"member": "n = 0 (Al36Sc12N48)", "r²SCAN+rVV10": 87.3, "r²SCAN": 83.2, "PBEsol": 83.4, "LDA": 87.2, "HSE06": 82.2}, {"member": "n = 4 (Al32Sc12Y4N48)", "r²SCAN+rVV10": 69.0, "r²SCAN": 65.1, "PBEsol": 67.9, "LDA": 71.3, "HSE06": 64.9}, {"member": "n = 8 (Al28Sc12Y8N48)", "r²SCAN+rVV10": 50.2, "r²SCAN": 47.8, "PBEsol": 46.9, "LDA": 49.0, "HSE06": 46.1}], "agreement": {"margin": 2.0, "all methods": {"on_each_member's_sign": {"agree": 3, "disagree": 0}, "on_each_pair's_order": {"agree": 3, "disagree": 0}}, "r²SCAN against r²SCAN+rVV10": {"on_each_member's_sign": {"agree": 3, "disagree": 0}, "on_each_pair's_order": {"agree": 3, "disagree": 0}, "mean_difference": -3.47, "mean_absolute_difference_as_percent_of_the_mean_size": 5.0, "mean_absolute_difference_in_changes_between_members_as_percent_of_their_mean_size": 4.6}, "PBEsol against r²SCAN+rVV10": {"on_each_member's_sign": {"agree": 3, "disagree": 0}, "on_each_pair's_order": {"agree": 3, "disagree": 0}, "mean_difference": -2.77, "mean_absolute_difference_as_percent_of_the_mean_size": 4.0, "mean_absolute_difference_in_changes_between_members_as_percent_of_their_mean_size": 7.5}, "LDA against r²SCAN+rVV10": {"on_each_member's_sign": {"agree": 3, "disagree": 0}, "on_each_pair's_order": {"agree": 3, "disagree": 0}, "mean_difference": 0.333, "mean_absolute_difference_as_percent_of_the_mean_size": 1.7, "mean_absolute_difference_in_changes_between_members_as_percent_of_their_mean_size": 9.4}, "HSE06 against r²SCAN+rVV10": {"on_each_member's_sign": {"agree": 3, "disagree": 0}, "on_each_pair's_order": {"agree": 3, "disagree": 0}, "mean_difference": -4.43, "mean_absolute_difference_as_percent_of_the_mean_size": 6.4, "mean_absolute_difference_in_changes_between_members_as_percent_of_their_mean_size": 2.7}}}, {"quantity": "the polarisation that reverses by the layered hexagonal structure, in μC/cm²", "methods_and_checks": ["DFT, from structures that the learned potential PET-MAD proposed. Each semilocal functional has its own relaxations, and any other method is a single point on those of r²SCAN+rVV10. A film is a bulk cell, strained from its own composition's stress-free wurtzite phase. The nearest checks against measurements follow, for r²SCAN+rVV10. The polarisation, against the remanent one of AlScN, AlBN, AlYN, AlGdN, GaScN and ZnMgO films: 7% off on 15 values (mark 10%); the changes are 37% off; 6 of 6 go the right way. This met our marks."], "members": [{"member": "n = 0 (Al36Sc12N48)", "r²SCAN+rVV10": 128.8, "r²SCAN": 128.7, "PBEsol": 127.9, "LDA": 129.6}, {"member": "n = 4 (Al32Sc12Y4N48)", "r²SCAN+rVV10": 121.1, "r²SCAN": 121.2, "PBEsol": 120.0, "LDA": 121.3}, {"member": "n = 8 (Al28Sc12Y8N48)", "r²SCAN+rVV10": 112.9, "r²SCAN": 113.3, "PBEsol": 111.4, "LDA": 112.2}], "agreement": {"margin": 0.3, "all methods": {"on_each_member's_sign": {"agree": 3, "disagree": 0}, "on_each_pair's_order": {"agree": 3, "disagree": 0}}, "r²SCAN against r²SCAN+rVV10": {"on_each_member's_sign": {"agree": 3, "disagree": 0}, "on_each_pair's_order": {"agree": 3, "disagree": 0}, "mean_difference": 0.133, "mean_absolute_difference_as_percent_of_the_mean_size": 0.2, "mean_absolute_difference_in_changes_between_members_as_percent_of_their_mean_size": 3.1}, "PBEsol against r²SCAN+rVV10": {"on_each_member's_sign": {"agree": 3, "disagree": 0}, "on_each_pair's_order": {"agree": 3, "disagree": 0}, "mean_difference": -1.17, "mean_absolute_difference_as_percent_of_the_mean_size": 1.0, "mean_absolute_difference_in_changes_between_members_as_percent_of_their_mean_size": 3.8}, "LDA against r²SCAN+rVV10": {"on_each_member's_sign": {"agree": 3, "disagree": 0}, "on_each_pair's_order": {"agree": 3, "disagree": 0}, "mean_difference": 0.1, "mean_absolute_difference_as_percent_of_the_mean_size": 0.5, "mean_absolute_difference_in_changes_between_members_as_percent_of_their_mean_size": 9.4}}}]}